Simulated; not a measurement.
{"formula": "BaMg3Au", "space_group": "Pm-3m", "property": "orbital make-up of the electronic states", "method": {"name": "r²SCAN, with Löwdin's projections of the states", "program": "our DFT code", "known_error": "In our tests on 61 crystals, our DFT code and VASP agreed within 0.05 eV on a centre and 1 point on a share nine times in ten, but another choice of orbitals often changes a share by 10 to 60% of itself, and typically moves a centre by 0.1 eV, or by 0.3 for an early metal's d and 0.7 for a metal's p."}, "notes": ["Our DFT code projects the states on free atoms' orbitals, made orthogonal by Löwdin's method, and our own script averages over energy, so counts and shares are approximate.", "A shell's centre is the mean energy of the middle 80% of its filled states, over all its element's atoms, and its marks are the means around their 10% and 90% points. Its count includes its share of the bonds, so a formally empty shell has one too.", "Energies are from the Fermi level, and states are counted down to −12 eV, or −17 for Ba 5p. A shell may have gaps between its marks, so its centre is a mean and needn't be a level. Weight in a distant band can pull a mark far out, and the centre too.", "Densities of states are of both spins, and are converged to about 5%, except beside narrow peaks and in dips. Those at the Fermi level are averaged over about 0.1 eV, so beside a steep edge they take in its tail.", "The empty d shell of Ba is projected on for the shares, and not for the counts.", "The d shell of Ba is wide enough to take in part of the neighbours' states, so its weight at the Fermi level can be too high.", "These states are calculated without spin–orbit coupling, which would split Au 5d and Ba 5p.", "The remaining notes are on the crystal's structure and ground state.", "r²SCAN can give a metal moments that are too large, or that the real one lacks, and can choose the wrong order."], "caution": "Some of these results are doubtful; see the notes after them.", "structure": {"cell": {"a": 5.233}, "sites": [["Ba", "1a", 0, 0, 0], ["Mg", "3c", 0, 0.5, 0.5], ["Au", "1b", 0.5, 0.5, 0.5]], "relaxed_in": "r²SCAN", "starting_structure": "a calculated one from the Alexandria database"}, "values": {"filled_shells": {"Ba 5p": {"electrons_per_atom": 6.0, "centre_eV": -14.34, "lower_mark_eV": -14.5, "upper_mark_eV": -14.2}, "Au 5d": {"electrons_per_atom": 9.8, "centre_eV": -5.29, "lower_mark_eV": -5.6, "upper_mark_eV": -5.1}}, "states_at_the_fermi_level_per_eV_per_atom": 0.27, "mean_states_per_eV_per_atom_in_ranges_from_the_fermi_level": {"−1.5 to 0 eV": 0.43, "−0.3 to 0 eV": 0.3, "0 to 0.3 eV": 0.28, "0 to 1.5 eV": 0.52}, "shares_at_the_fermi_level_percent": {"Ba 5d": 43, "Au 5d": 2, "the rest": 55}, "states_at_the_fermi_level_per_eV_per_atom_of_its_element": {"Ba 5d": 0.58, "Au 5d": 0.029}}, "ground_state": {"method": "r²SCAN", "program": "our DFT code", "energy_above_hull_meV_per_atom": 61, "magnetic_order": "ferromagnetic"}, "notes_on_the_results": {"notes": ["Within 1.5 eV of the Fermi level the density of states, per eV and atom and averaged over about 0.1 eV, is highest (0.75) at +1.45 eV. Within 1.5 eV of the Fermi level it is lowest (0.23) at −0.05 eV.", "The rest of the states lies in shells that aren't named, such as most elements' outer s, or in no orbital, as between the atoms. At the Fermi level it is so large that the named shells are a poor description. Most metals' empty p shells aren't projected on, so their neighbours' counts and shares take in part of that weight."]}, "run_times": {"this_property": ["Our DFT code, r²SCAN single point with density of states, 2 runs (5 atoms, 7×7×7 k-mesh, 13×13×13 k-mesh for the density of states, spin-polarised): 49 to 52 s each on 4 vCPUs (Intel Xeon).", "Of these, the runs added for the analysis of the shells (methods run: r²SCAN) used 3.3 vCPU-minutes.", "Of these, the runs added for the analysis of the Fermi level (methods run: r²SCAN) used 3.5 vCPU-minutes.", "A calculation may also rest on runs that weren't added for it."]}}